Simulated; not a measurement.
{"conductor": "NiAl (CsCl type)", "space_group": "Pm-3m (221)", "shape": "a free-standing wire along [110]", "atoms_in_the_bare_cut's_repeat": "Al10Ni10", "nominal_diameter_nm_at_r²SCAN's_lattice": 0.86, "series": ["The wires of NiAl (CsCl type) along [110]", "Conductors' bare wires of about 0.8 nm in diameter"], "about": "The ballistic conductance counts the channels that are open along the current, with the atoms at rest. It's the most that this perfect periodic structure could pass, with ideal contacts, and isn't a resistivity: a real line conducts far less once it's longer than a mean free path, and roughness can scatter its surface's states most.", "method": "Plane-wave PAW DFT in VASP, in r²SCAN, PBEsol and RPBE, at 450 eV, with the datasets Al and Ni, about 11 Å of vacuum and no dipole correction. The structure is r²SCAN's, and in PBEsol and RPBE it's scaled evenly to that method's own bulk volume, without being relaxed again. The self-consistent run, which gives the work function, has a Gaussian smearing of 0.06 eV, and k-points that span 60 Å or more. In its fixed potential we took the bands and their slopes at 46 k-points in r²SCAN, on a mesh that is 3 times as fine near the Fermi level. Our own script then continued each level linearly across its cell of that mesh, found the chemical potential at 300 K, and averaged the number of open channels over the electrons' energies. The bulk's values are calculated likewise, along the same direction. The nominal diameter and cross-section are those of a cylinder that holds the conductor's atoms at the bulk's mean volume for an atom. The excess energy is at 0 K, over as much of the bulk crystal as its atoms make. 1 fΩ m² is 10⁻¹⁵ Ω m², and one quantum is 77.5 µS.", "structure_found_by": "Of the round cuts of about this diameter through the crystal, we took the one that breaks the fewest bonds for its girth and keeps near the formula, by a count of bonds and not by DFT. It keeps r²SCAN's bulk lattice along its axis, in the shortest repeat. PBEsol relaxed all its atoms, both as cut and from a shaken start with no symmetry. The shaken one ended no lower, to within 7 meV, so r²SCAN then relaxed the other. Longer repeats and other packings weren't searched, so it needn't be the lowest form, and a real wire might reconstruct or break up. r²SCAN's relaxation has 0.1 eV of smearing, and k-points that span 40 Å or more. With those it also tried a start with parallel moments and one with mixed signs. No moment of 0.1 μB stayed that lowers the cell by 3 meV, so the final runs start with no spin. r²SCAN was also searched again with its final run's settings, from parallel and mixed moments, and the lowest settled state is taken if it's over 3 meV lower, in that method alone and with no further relaxation.", "tests": "Our sums gave free electrons' exact conductance within 1% in one, two and three dimensions, but they can miscount at a node or a small gap, usually upwards, unless the mesh there is very fine. Several metals' bulk conductances are within about 1% of those that a second code, our DFT code, gave by another method, and CoSi's and CuAl2's within 3%. A finer mesh moved most tested bulks' by at most about 1%. In six wires, of Cu, Ru, Mo, NiAl, CoSi and NbAs, a cutoff of 600 eV, 5 Å more vacuum or denser k-points in the self-consistent run moved r²SCAN's conductance by at most 1.3%, its excess energy by 0.2% and its work function by 0.09 eV (2%). Two other settings matter more. ", "lab_check": "The conductance hasn't been checked against measurements. The work functions missed our check, on 24 clean faces of ten elements, in films of 1.5 nm or more, against Derry, Kern and Worth's recommended values (as arXiv:1902.07811 quotes them). On average r²SCAN's were 0.28 eV (5.9%) off, PBEsol's 0.20 eV (4.2%) and RPBE's 0.41 eV (8.7%), mostly too low, where our mark was 5%. Their changes between faces were 38 to 43% off, against a mark of 35%, though about 89% had the right sign.", "results": {"r²SCAN": {"ballistic_conductance_along": {"[110]": {"in_quanta_of_2e2_over_h": 5.26, "per_area_of_the_cross_section_per_fOhm_m2": 0.703, "the_bulk's_per_fOhm_m2": 1.03, "over_the_bulk's": 0.684, "quanta_with_the_chemical_potential_shifted_by_eV": {"-0.2": 3.53, "-0.1": 4.99, "+0.1": 5.42, "+0.2": 7.43}, "conductivity_over_the_bulk's_if_all_states_had_one_lifetime": 0.395}}, "density_of_states_at_the_chemical_potential_per_eV_and_atom_of_the_conductor": 0.609, "the_bulk's_density_of_states": 0.391, "work_function_eV": 4.38, "excess_energy_eV_per_atom": 0.813, "excess_energy_per_nominal_surface_J_m2": 2.39}, "PBEsol": {"lengths_scaled_by": 1.0003, "ballistic_conductance_along": {"[110]": {"in_quanta_of_2e2_over_h": 5.71, "per_area_of_the_cross_section_per_fOhm_m2": 0.764, "the_bulk's_per_fOhm_m2": 1.03, "over_the_bulk's": 0.741, "quanta_with_the_chemical_potential_shifted_by_eV": {"-0.2": 3.49, "-0.1": 5.21, "+0.1": 5.92, "+0.2": 7.63}, "conductivity_over_the_bulk's_if_all_states_had_one_lifetime": 0.44}}, "density_of_states_at_the_chemical_potential_per_eV_and_atom_of_the_conductor": 0.622, "the_bulk's_density_of_states": 0.401, "work_function_eV": 4.39, "excess_energy_eV_per_atom": 0.817, "excess_energy_per_nominal_surface_J_m2": 2.4}, "RPBE": {"lengths_scaled_by": 1.0186, "ballistic_conductance_along": {"[110]": {"in_quanta_of_2e2_over_h": 6.01, "per_area_of_the_cross_section_per_fOhm_m2": 0.775, "the_bulk's_per_fOhm_m2": 0.997, "over_the_bulk's": 0.778, "quanta_with_the_chemical_potential_shifted_by_eV": {"-0.2": 3.53, "-0.1": 5.16, "+0.1": 6.11, "+0.2": 7.65}, "conductivity_over_the_bulk's_if_all_states_had_one_lifetime": 0.478}}, "density_of_states_at_the_chemical_potential_per_eV_and_atom_of_the_conductor": 0.656, "the_bulk's_density_of_states": 0.425, "work_function_eV": 4.24, "excess_energy_eV_per_atom": 0.678, "excess_energy_per_nominal_surface_J_m2": 1.92}}, "agreement_on_the_conductance_per_area": {"[110]": {"range_across_methods_as_percent_of_their_mean": 10, "it_is": "below the bulk's in every method"}}, "inside_the_wire": {"about": "In r²SCAN. The shares of the conductance along [110] weigh each state by its projections on the atoms' spheres, which favour d orbitals.", "a_bond_joins_atoms_of_the_ideal_cut_within_A": 2.97, "percent_of_the_bulk's_bonds_lost": 30, "mean_change_in_a_bond's_length_percent": -1.8, "widest_distance_across_between_nuclei_A": 7.1, "percent_of_atoms_that_lost_a_bond": 80, "percent_of_the_conductance_on_those": 80}, "structure_in_r²SCAN": {"repeat_A": [[4.0469, 0.0, 0.0]], "currents'_directions": {"[110]": [1.0, 0.0, 0.0]}, "atoms_A": [["Al", 2.023, 3.639, 8.637], ["Ni", 0.0, 3.65, 7.252], ["Al", 0.0, 5.56, 8.637], ["Ni", 2.023, 5.55, 7.252], ["Ni", 0.0, 3.555, 10.136], ["Al", 2.023, 3.458, 5.759], ["Al", 0.0, 1.477, 8.698], ["Ni", 2.023, 5.645, 10.136], ["Ni", 2.023, 1.665, 7.331], ["Al", 0.0, 5.742, 5.759], ["Ni", 2.023, 1.781, 9.946], ["Al", 0.0, 1.633, 5.932], ["Al", 2.023, 3.602, 11.411], ["Al", 2.023, 7.723, 8.698], ["Ni", 0.0, 7.535, 7.331], ["Ni", 0.0, 3.731, 4.572], ["Al", 0.0, 5.598, 11.411], ["Ni", 2.023, 5.47, 4.572], ["Ni", 0.0, 7.419, 9.946], ["Al", 2.023, 7.568, 5.932]]}, "run_times": ["r²SCAN relaxation of a bulk crystal, in VASP, 2 runs (2 atoms): 11 to 27 s each on 16 vCPUs (AMD EPYC).", "r²SCAN bands of a bulk crystal, in VASP (2 atoms): 209 s on 16 vCPUs (AMD EPYC).", "PBEsol relaxation of a bulk crystal, in VASP, 2 runs (2 atoms): 7 to 8 s each on 16 vCPUs (AMD EPYC).", "PBEsol bands of a bulk crystal, in VASP (2 atoms): 84 s on 16 vCPUs (AMD EPYC).", "RPBE relaxation of a bulk crystal, in VASP, 2 runs (2 atoms): 8 to 10 s each on 16 vCPUs (AMD EPYC).", "RPBE bands of a bulk crystal, in VASP (2 atoms): 85 s on 16 vCPUs (AMD EPYC).", "PBEsol relaxation of a wire, in VASP, 2 runs (20 atoms): 147 to 172 s each on 32 vCPUs (AMD EPYC).", "r²SCAN relaxation of a wire, in VASP (20 atoms): 239 s on 32 vCPUs (AMD EPYC).", "r²SCAN single point of a wire, in VASP, 4 runs (20 atoms): 258 to 1,138 s each on 32 vCPUs (AMD EPYC, Intel Xeon).", "r²SCAN bands of a wire, in VASP (20 atoms): 673 s on 32 vCPUs (Intel Xeon).", "r²SCAN single point of a bulk crystal, in VASP (2 atoms): 70 s on 16 vCPUs (AMD EPYC).", "PBEsol bands of a wire, in VASP (20 atoms): 477 s on 32 vCPUs (AMD EPYC).", "PBEsol single point of a bulk crystal, in VASP (2 atoms): 37 s on 16 vCPUs (AMD EPYC).", "RPBE bands of a wire, in VASP (20 atoms): 461 s on 32 vCPUs (AMD EPYC).", "RPBE single point of a bulk crystal, in VASP (2 atoms): 34 s on 16 vCPUs (AMD EPYC)."]}